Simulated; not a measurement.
{"formula": "AlTaW2O8", "space_group": "P2/c", "property": "orbital make-up of the electronic states", "method": {"name": "r²SCAN+U (U = 3 eV on W), with Löwdin's projections of the states", "program": "our DFT code", "known_error": "In our tests on eleven compounds of Cr to Ni, VASP's U, which acts on other orbitals than our DFT code's, gave the d states 1 to 9 points more of the valence edge, in one made the lowest empty state another band's, and moved the d states' centre up by up to 0.4 eV and the anion's p down by up to 0.6 in the five where those were compared, while another choice of orbitals often changes a share by 10 to 60% of itself."}, "notes": ["Our DFT code projects the states on free atoms' orbitals, made orthogonal by Löwdin's method, and our own script averages over energy, so counts and shares are approximate.", "A shell's centre is the mean energy of the middle 80% of its filled states, over all its element's atoms, and its marks are the means around their 10% and 90% points. Its count includes its share of the bonds, so a formally empty shell has one too.", "What a shell has below the lowest energy that is counted, as in the 2s bands of N, O and F, is left out, so its count can be short.", "Energies are from the valence-band top, and states are counted down to −12 eV. A shell may have gaps between its marks, so its centre is a mean and needn't be a level. Weight in a distant band can pull a mark far out, and the centre too.", "The U lowers the filled states of the shell that it acts on and raises the empty ones, so these figures depend on its size.", "The shares of the highest filled and the lowest empty state are means over any states that are degenerate with them. Those within 0.3 eV can differ, since a flatter band nearby can outweigh that state.", "The rest of the states lies in shells that aren't named, such as most elements' outer s, or in no orbital, as between the atoms. Most metals' empty p shells aren't projected on, so their neighbours' counts and shares take in part of that weight.", "These states are calculated without spin–orbit coupling, which would split Ta 5d and W 5d.", "The remaining notes are on the crystal's structure and ground state.", "The gap in r²SCAN+U may be too narrow, but a U on Mo or W can also open a gap in a crystal that is really a metal.", "The magnetic orders were compared without spin–orbit coupling, which is strong on W, and can change which is lowest.", "r²SCAN+U can choose the wrong magnetic order, or give one to a crystal that really has none."], "caution": "The crystal's structure or ground state is in some doubt; see the notes after the results.", "values": {"filled_shells": {"Al 3p": {"electrons_per_atom": 0.6, "centre_eV": -5.78, "lower_mark_eV": -7.3, "upper_mark_eV": -3.1}, "Ta 5d": {"electrons_per_atom": 2.3, "centre_eV": -5.73, "lower_mark_eV": -7.5, "upper_mark_eV": -2.4}, "W 5d": {"electrons_per_atom": 3.5, "centre_eV": -3.75, "lower_mark_eV": -7.2, "upper_mark_eV": -0.1}, "O 2p": {"electrons_per_atom": 5.0, "centre_eV": -4.45, "lower_mark_eV": -7.0, "upper_mark_eV": -2.3}}, "shares_within_0.3_eV_of_the_valence_band_top_percent": {"W 5d": 58, "O 2p": 36, "Ta 5d": 3, "Al 3p": 1, "the rest": 3}, "shares_within_0.3_eV_of_the_conduction_band_bottom_percent": {"W 5d": 59, "Ta 5d": 24, "O 2p": 14, "Al 3p": 1, "the rest": 3}, "shares_of_the_highest_filled_state_percent": {"W 5d": 53, "O 2p": 42, "Ta 5d": 2, "Al 3p": 1, "the rest": 2}, "shares_of_the_lowest_empty_state_percent": {"W 5d": 61, "Ta 5d": 22, "O 2p": 13, "the rest": 3}}, "structure": {"cell": {"a": 5.075, "b": 5.56, "c": 10.633, "beta": 119.67}, "sites": [["Al", "2e", 0, 0.1653, 0.25], ["Ta", "2f", 0.5, 0.8631, 0.25], ["W", "4g", 0.2423, 0.3507, 0.9976], ["O", "4g", 0.0223, 0.3799, 0.1205], ["O", "4g", 0.0512, 0.1028, 0.6372], ["O", "4g", 0.4288, 0.133, 0.3581], ["O", "4g", 0.4809, 0.3679, 0.8815]], "relaxed_in": "r²SCAN+U (U = 3 eV on W)", "starting_structure": "a calculated one from the Alexandria database"}, "ground_state": {"method": "r²SCAN+U", "program": "our DFT code", "energy_above_hull_meV_per_atom": 53, "magnetic_order": "antiferromagnetic"}, "notes_on_the_results": {"notes": ["The remaining notes are on the crystal's structure and ground state.", "Learned potentials relaxed some other structures of this formula and put them higher, and DFT didn't calculate them, so one may still be lower.", "The electrons with a U may settle in several states, and this is the lowest that a search found in this cell.", "A U works against bonds between atoms of Mo or W, and favours moments in their place. In this crystal, atoms of Mo or W have moments, and their polyhedra share edges or faces. Not all such neighbours really bond. But if these do, their moments, their couplings and the gap may be false, and a form with shorter bonds may be more stable. An oxide may also seem much more stable than it is: of 36 with such moments, the U lowered the energy above the hull in 28, and by over 100 meV per atom in 11."]}, "run_times": {"this_property": ["Our DFT code, r²SCAN+U single point with density of states (24 atoms, 75 k-points, 660-point k-mesh for the density of states, spin-polarised): 1.8 min on 16 vCPUs (AMD EPYC)."]}}